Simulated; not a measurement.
{"formula": "LiNpZrSe4", "space_group": "Imma", "property": "band gap", "method": {"name": "HSE06, without phonons or spin–orbit coupling", "program": "dft", "known_error": "We have no test on such magnets, and in our tests on four magnetic dioxides of actinides HSE06 missed the measured gap by 0.3 eV on average."}, "notes": ["HSE06 with spin–orbit coupling isn't set up here for magnets.", "Spin–orbit coupling, which is left out, splits a partly filled f shell, and may change this gap markedly.", "The remaining notes are on the crystal's structure and ground state.", "A partly filled 5f shell has several states in r²SCAN, and a calculation can end in one that is up to 0.1 eV per atom above the lowest, with another gap and another ranking of the magnetic orders.", "The ground state's moments on neptunium are the spins alone, without the orbital moments that spin–orbit coupling brings. The real moments on neptunium, and their order, may be quite different, or they may vanish.", "r²SCAN puts the filled 5f levels of neptunium too high and the empty ones too low, which can close a gap, and then makes its magnetic order unreliable.", "r²SCAN+rVV10 can give a metal moments that are too large, or that the real one lacks, and can choose the wrong order."], "caution": "The crystal's structure or ground state is in some doubt; see the notes after the results.", "values": {"band_gap_eV": 0.4, "gap_type": "direct", "valence_top_at": "Γ", "conduction_bottom_at": "Γ", "least_direct_gap_eV": 0.4, "band_gap_with_spin_orbit_eV": null}, "structure": {"cell": {"a": 7.83, "b": 8.355, "c": 11.469}, "sites": [["Li", "4e", 0, 0.25, 0.6284], ["Np", "4a", 0, 0, 0], ["Zr", "4c", 0.25, 0.25, 0.25], ["Se", "8h", 0, 0.0237, 0.2531], ["Se", "8i", 0.2536, 0.25, 0.016]], "relaxed_in": "r²SCAN+rVV10", "starting_structure": "a calculated one from the Alexandria database"}, "ground_state": {"method": "r²SCAN+rVV10", "program": "dft", "energy_above_hull_meV_per_atom": 39, "band_gap_eV": 0.0, "band_gap_with_spin_orbit_eV": 0.0, "magnetic_order": "ferromagnetic", "kind_of_order_is_decided_in_this_method": false}, "notes_on_the_results": {"notes": ["Both edges belong to the majority spin.", "The remaining notes are on the crystal's structure and ground state.", "The magnetic order is undecided, since the lowest states are too close to rank with confidence.", "The ground state's bands, in r²SCAN+rVV10, touch or overlap only slightly, and that functional can close a real gap.", "Spin–orbit coupling takes the ground state's density of states at the Fermi level from 0.08 to 0.13 per eV per atom."]}, "run_times": {"this_property": ["HSE06 single point with band energies, 2 runs (14 atoms, 48 k-points, spin-polarised): 15 min (bands at 5 k-points) and 19 min (bands at 4 k-points) on 16 vCPUs (Intel Xeon).", "HSE06 single point with band energies (14 atoms, 48 k-points, bands at 5 k-points, spin-polarised): 4.9 min on 32 vCPUs (Intel Xeon).", "PBEsol+U single point, 2 runs (14 atoms, 2×2×2 k-mesh, spin-polarised): 15 to 36 s each on 4 vCPUs (Intel Xeon).", "PBEsol+U search for the lowest filling of the orbitals (14 atoms, 2×2×2 k-mesh, spin-polarised, light settings): 82 s on 4 vCPUs (Intel Xeon).", "Together these used 12 vCPU-hours."]}}